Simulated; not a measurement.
{"formula": "YAg2Al5", "space_group": "Immm", "property": "optical response and colour of a metal", "method": {"name": "r²SCAN", "program": "dft", "known_error": "In our tests on 21 metals, its reflectance near 633 nm missed the measured one by 4 percentage points in the median, but by 19 to 28 in copper, TiN and AuAl₂, and in an earlier test by 38 in VN."}, "notes": ["The spectrum is that of independent particles, without local fields or spin–orbit coupling. The free electrons' damping isn't calculated, but taken as 0.1 eV. The transitions between bands are smeared by 0.1 eV, and their lifetimes, which would smooth peaks and dips, are left out.", "A reflectance is a flat surface's at normal incidence, and the colour is that of its mirror reflection in daylight. They and ε are means over polarisations. The film is free-standing and has that mean ε, and the sunlight is AM1.5G. The sphere is far smaller than the wavelength, and a value for a range is a mean over photon energy.", "r²SCAN puts the filled d bands of Ag too high, so any transitions from them begin too low, in a true metal by some tenths of an eV.", "The lowest plasmon is taken as the first energy at which ε₁ rises through zero with an ε₂ under 2, or under 5 if that zero is sharp. The strongest peak of energy loss can lie far higher. Over 8 eV ε₁ often grazes zero, so the plasmon can be many eV wide, and another zero could have counted. Its energy hasn't been tested against measurement."], "structure": {"cell": {"a": 4.04, "b": 7.443, "c": 9.933}, "sites": [["Y", "2a", 0, 0, 0], ["Ag", "4j", 0.5, 0, 0.2405], ["Al", "2d", 0.5, 0, 0.5], ["Al", "8l", 0, 0.186, 0.3594]], "relaxed_in": "r²SCAN", "starting_structure": "a guess, made by putting other elements into a known structure and scaling its cell"}, "values": {"unscreened_plasma_energy_of_free_electrons_eV": 4.78, "least_unscreened_plasma_energy_over_polarisations_eV": 3.98, "polarisation_of_plasmon_and_onset": "along a", "lowest_plasmon_eV": 14.15, "interband_onset_eV": null, "reflectance_percent": {"450 nm": 66, "550 nm": 64, "633 nm": 63, "650 nm": 63}, "permittivity_at_633_nm": {"ε1": -2.3, "ε2": 33}, "interband_ε2": {"0.5 eV": 29, "0.75 eV": 36, "1 eV": 40, "1.25 eV": 39, "1.5 eV": 38, "2 eV": 32, "3 eV": 20, "5 eV": 4.2}, "plasmonic_quality_−ε1/ε2_at_633_nm": 0.07, "colour_CIELAB": {"L*": 84, "a*": -1, "b*": -2, "C*": 2}, "sunlight_absorbed_by_an_opaque_piece_percent": 35, "daylight_through_a_10_nm_film_percent": 12, "width_of_hyperbolic_range_eV": 0.0, "absorption_of_a_small_sphere_in_water_um2_per_um3": {"400 to 700 nm": 9.3, "700 to 1350 nm": 3.6}, "mean_interband_ε2_from_800_to_2500_nm": 37}, "ground_state": {"method": "r²SCAN", "program": "dft", "energy_above_hull_meV_per_atom": 58, "magnetic_order": "none"}, "notes_on_the_results": {"notes": ["The free electrons' plasma energy is 4.78 eV (5.6 along a, 4.0 along b and 4.6 along c). The plasmon is given for light polarised along a, where the crystal conducts best. That polarisation's ε₁ first rises through zero at 1.25 eV, but with an ε₂ of 32 that is too damped to count as a plasmon. The lowest zero that is sharp, or has little loss, is the plasmon at 14.15 eV.", "Up to 8 eV, the mean ε₂ of the transitions between bands has a local peak of 42 at 1.1 eV. For light polarised along a, the ε₂ of the transitions between bands is already over 1 at 0.3 eV, the lowest energy that is looked at, so no onset is given. A clear window, in which it stays under 1 just above the plasmon, is looked for only where the plasmon lies under 5 eV.", "The absorption of a small sphere of it in water has no strong, clear peak between 0.5 and 5 eV, but rises to 79 μm² per μm³ by 5 eV. The sphere's plasmon needs ε₁ near −3.5 and a small ε₂.", "From 0.54 eV to 1.24 eV, ε₁ is negative for one polarisation and positive for another, and that is the widest of several such stretches. But to count as hyperbolic it has to be larger in size than ε₂ in both, and no such range is 0.05 eV wide. Within that stretch it comes nearest at 0.72 eV, where ε is −31 + 35i along a, 20 + 47i along b and 6.7 + 40i along c."]}, "run_times": {"this_property": ["r²SCAN single point with independent-particle optics (8 atoms, 432 k-points, 216-point k-mesh for the optics, 82 bands, k·p interpolation between the k-points): 54 s on 4 vCPUs (AMD EPYC)."]}}